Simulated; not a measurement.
{"formula": "C10H28Cl4P4Si", "space_group": "P-1", "property": "band gap under pressure", "method": {"name": "r²SCAN+rVV10, from cells of slightly less and more volume with the shape and atoms relaxed, at 0 K", "program": "dft", "known_error": "In our tests of r²SCAN on nine mostly stiff crystals without moments, the gap's dE/d ln V was on average 1.0 eV from the measured one and its dE/dP 7 meV per GPa, though a soft crystal's error per GPa can be many times that."}, "notes": ["Its molecules, chains or layers are only weakly bound to one another, so the modulus, and any slope per GPa, is rough.", "The remaining notes are on the crystal's structure and ground state.", "In a crystal of molecules, the gap in r²SCAN+rVV10 was typically 35 to 45% narrower than by G₀W₀ in our tests."], "caution": "Some of these results are doubtful; see the notes after them.", "structure": {"cell": {"a": 6.585, "b": 8.539, "c": 8.982, "alpha": 90.1, "beta": 89.89, "gamma": 87.19}, "sites": [["Si", "1a", 0, 0, 0], ["C", "2i", 0.0193, 0.3613, 0.8247], ["C", "2i", 0.1864, 0.6594, 0.5517], ["C", "2i", 0.2753, 0.8427, 0.3008], ["C", "2i", 0.3536, 0.6851, 0.0209], ["C", "2i", 0.4287, 0.2202, 0.4785], ["P", "2i", 0.1568, 0.7875, 0.1282], ["P", "2i", 0.3873, 0.6747, 0.4109], ["H", "2i", 0.0463, 0.6229, 0.5005], ["H", "2i", 0.0989, 0.3953, 0.9248], ["H", "2i", 0.066, 0.537, 0.2215], ["H", "2i", 0.1307, 0.315, 0.7442], ["H", "2i", 0.1554, 0.7704, 0.6101], ["H", "2i", 0.1658, 0.9152, 0.366], ["H", "2i", 0.2368, 0.5705, 0.6325], ["H", "2i", 0.293, 0.6547, 0.9122], ["H", "2i", 0.3112, 0.175, 0.5504], ["H", "2i", 0.3571, 0.3022, 0.3991], ["H", "2i", 0.3977, 0.9175, 0.2682], ["H", "2i", 0.4032, 0.5794, 0.0816], ["H", "2i", 0.4813, 0.7599, 0.0047], ["H", "2i", 0.4975, 0.8768, 0.5837], ["Cl", "2i", 0.1489, 0.1753, 0.1426], ["Cl", "2i", 0.2549, 0.0058, 0.8356]], "relaxed_in": "r²SCAN+rVV10", "starting_structure": "a measured one from the Crystallography Open Database"}, "values": {"gap_slope_with_pressure_meV_per_GPa": 34.6, "gap_slope_with_log_volume_eV": -0.37, "least_direct_gap_slope_with_log_volume_eV": -0.61, "hydrostatic_bulk_modulus_GPa": 10.7}, "ground_state": {"method": "r²SCAN+rVV10", "program": "dft", "energy_above_hull_meV_per_atom": 34, "band_gap_eV": 3.78, "magnetic_order": "none"}, "notes_on_the_results": {"notes": ["With 2% less and more volume (steps of 0.02 in ln V), and the shape and atoms relaxed, the pressure changes by +0.23 and −0.19 GPa, which is a bulk modulus of 10.7 GPa. Each 1% of volume changes a by 0.54%, b by 0.46% and c by 0.00%, and the angles too.", "The r²SCAN+rVV10 gap changes by +8 meV when squeezed and by −6 meV when stretched, so dE/d ln V is −0.37 eV and dE/dP is 34.6 meV per GPa.", "The least direct gap changes by +13 meV when squeezed and by −11 meV when stretched, so its dE/d ln V is −0.61 eV and its dE/dP is 57.1 meV per GPa.", "A slope of under 1 eV in the volume is within the method's error, so even its sign is unsure."]}, "run_times": {"this_property": ["r²SCAN+rVV10 relaxation in a fixed cell, 11 runs (47 atoms, 90 k-points): from 17 s (1 step) to 89 s (8 steps) on 16 vCPUs, summing to 9.5 min.", "r²SCAN+rVV10 single point with band energies, 3 runs (47 atoms, 24 k-points, bands at 39 k-points): 10 to 15 s each on 16 vCPUs (Intel Xeon), summing to 35 s.", "Together these used 2.7 vCPU-hours."]}}